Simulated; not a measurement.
{"formula": "Al(OH)3", "space_group": "P2_12_12_1", "property": "Seebeck coefficient against doping and temperature", "of": {"carriers": "electrons"}, "method": {"name": "Boltzmann equation at a constant relaxation time, on r²SCAN's bands with spin–orbit coupling", "program": "The DFT code and BoltzTraP2 26.3.1", "known_error": "In our only tests with gaps over 1 eV in r²SCAN, on three oxides and TiCoSb, whose gaps reach 2.2 eV, it fell short of all 14 measured coefficients, typically by a third."}, "notes": ["BoltzTraP2 interpolated the bands from 135 k-points that symmetry leaves distinct, and misses further points near the edges by about 2 meV.", "Each mass is that of one parabolic band with as many electrons and the same conductivity or Seebeck coefficient.", "The values without an axis are for grains of all orientations side by side.", "While one sign of carrier conducts, the coefficient depends on how the relaxation time changes with energy, and not on its length. The second set of values has scattering in proportion to the density of states, which in doped crystals missed measurements by more, nearly always falling short, and sometimes had the wrong sign.", "The highest power factor is sought among the dopings of 10¹⁷ to 10²¹ per cm³ that give the coefficient the carriers' own sign, and leave the Fermi level within 0.5 eV of the gap.", "Doping only moves the Fermi level in the static crystal's bands, which is crude at 10²¹ per cm³. Phonon drag and polarons are left out, and whether the crystal can be so doped or so heated isn't calculated.", "The remaining notes are on the crystal's structure and ground state.", "The gap in r²SCAN is typically 20 to 30% too narrow, by our tests."], "caution": "Some of these results are doubtful; see the notes after them.", "values": {"net_doping_per_cm3": [1e+18, 1e+19, 1e+20, 1e+21], "seebeck_coefficient_microvolt_per_K": {"300 K": [-385, -196, -60, null], "600 K": [-475, -280, -111, null], "900 K": [-529, -332, -151, null]}, "seebeck_coefficient_with_scattering_by_density_of_states_microvolt_per_K": {"300 K": [-337, -155, -39, null], "600 K": [-427, -234, -77, null], "900 K": [-479, -284, -110, null]}, "seebeck_coefficient_by_axis_microvolt_per_K": {"a": {"300 K": [-385, -196, -60, null], "600 K": [-475, -280, -111, null], "900 K": [-528, -332, -151, null]}, "b": {"300 K": [-385, -196, -60, null], "600 K": [-475, -280, -111, null], "900 K": [-529, -332, -151, null]}, "c": {"300 K": [-385, -196, -60, null], "600 K": [-475, -280, -111, null], "900 K": [-528, -332, -151, null]}}, "conductivity_over_relaxation_time_1e18_per_ohm_m_s": {"300 K": [0.064, 0.64, 6.2, null], "600 K": [0.063, 0.63, 6.1, null], "900 K": [0.062, 0.61, 6.0, null]}, "conductivity_over_relaxation_time_by_axis_1e18_per_ohm_m_s": {"a": {"300 K": [0.065, 0.64, 6.2, null], "600 K": [0.063, 0.63, 6.1, null], "900 K": [0.062, 0.62, 6.0, null]}, "b": {"300 K": [0.063, 0.63, 6.1, null], "600 K": [0.062, 0.62, 6.0, null], "900 K": [0.061, 0.61, 5.9, null]}, "c": {"300 K": [0.065, 0.65, 6.2, null], "600 K": [0.064, 0.63, 6.2, null], "900 K": [0.062, 0.62, 6.0, null]}}, "fermi_level_above_the_conduction_band_bottom_eV": {"300 K": [-0.05, 0.02, 0.17, null], "600 K": [-0.15, -0.03, 0.16, null], "900 K": [-0.28, -0.1, 0.14, null]}, "conductivity_mass_in_electron_masses": {"300 K": [0.44, 0.44, 0.46, null], "600 K": [0.45, 0.45, 0.46, null], "900 K": [0.46, 0.46, 0.47, null]}, "seebeck_mass_in_electron_masses": {"300 K": [0.43, 0.43, 0.44, null], "600 K": [0.43, 0.43, 0.44, null], "900 K": [0.44, 0.44, 0.44, null]}, "highest_power_factor_over_relaxation_time_1e10_W_per_m_K2_s": {"300 K": 2.7, "600 K": 7.6, "900 K": 14}, "doping_at_that_power_factor_per_cm3": {"300 K": 3e+19, "600 K": 7e+19, "900 K": 1e+20}, "seebeck_coefficient_at_that_power_factor_microvolt_per_K": {"300 K": -131, "600 K": -132, "900 K": -136}, "gap_of_these_bands_eV": 6.7}, "structure": {"cell": {"a": 5.055, "b": 5.12, "c": 7.238}, "sites": [["Al", "4a", 0.2477, -0.0002, 0.4995], ["O", "4a", 0.07, 0.3163, 0.4373], ["O", "4a", 0.0826, 0.3194, 0.0569], ["O", "4a", 0.1352, 0.0357, 0.75], ["H", "4a", 0.0362, 0.1987, 0.7531], ["H", "4a", 0.0779, 0.3294, 0.3017], ["H", "4a", 0.2112, 0.4556, 0.0222]], "relaxed_in": "r²SCAN", "starting_structure": "a calculated one from the Materials Project"}, "ground_state": {"method": "r²SCAN", "program": "dft", "energy_above_hull_meV_per_atom": 0, "magnetic_order": "none"}, "notes_on_the_results": {"notes": ["The bands have a gap of 6.70 eV, against a gap of 6.70 eV without spin–orbit coupling.", "Within 0.3 eV of their bottom, the conduction bands have minima at Γ (one valley).", "A null Seebeck coefficient at one doping is where the Fermi level would lie over 0.5 eV beyond the gap, which wasn't calculated."]}, "run_times": {"this_property": ["r²SCAN+SOC single point with band energies, 3 runs (28 atoms, 72 k-points): from 12 s (bands at 27 k-points) to 26 s (bands at 86 k-points) on 16 vCPUs (AMD EPYC), summing to 57 s.", "BoltzTraP2, band interpolation and Boltzmann transport (28 atoms, 26 bands, 135 irreducible k-points): 8 s on 4 vCPUs (AMD EPYC).", "BoltzTraP2, band interpolation and search for valleys (28 atoms, 26 bands, 135 irreducible k-points): 3 s on 4 vCPUs (AMD EPYC).", "Together these used 16 vCPU-minutes."]}}